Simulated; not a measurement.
{"material": "amorphous InGaZnO₄", "defect": "As in place of In", "method": "These results are calculated by density functional theory, in the hybrid HSE06 unless a key names another functional. The film is modelled by 6 periodic cells, with no surface, which were chosen from 8 for a low energy and a wide gap. First the learned potential PET-MAD-S 1.6 quenched them from the melt at about 60 K/ps, with springs to keep hot anions from pairing. r²SCAN then aged each by keeping whichever of over 100 local disturbances lowered it, and r²SCAN+rVV10 relaxed it to zero stress. Plain r²SCAN then relaxed its atoms once more. Each site is a random In atom of a cell. The film only relaxes about the defect, and isn't melted or annealed with it, so an impurity that was there during growth may be bonded otherwise. Our plane-wave PAW DFT code relaxed each charge at fixed volume and spin, first in r²SCAN (500 eV) from distorted starts and from the neighbouring charges' structures, and then in HSE06 (450 eV) from the best of those, at the k-point (¼, ¼, ¼), with Γ too for the band edges. Spin–orbit coupling and zero-point motion are left out. Charged cells have Kumagai and Oba's correction, and vertical levels that of Gake et al., both in our own code, with the film's dielectric constants from perturbation theory in r²SCAN, at Γ in one to three of its cells.", "known_error": "In our tests, mostly on vacancies, H and main-group guests in oxides and nitrides, a site's thermodynamic level in HSE06 moved by 0.05 eV in VASP at the same structures (root mean square), by 0.2 in a cell four times as large, and by 0.2 with 60% more starts, which moved a mean of six sites by 0.1. Most hardly moved, and a few by 1 eV or more. Those starts moved HSE06's vertical levels by 0.4 eV, and formation energies in both HSE06 and r²SCAN by 0.2, apart from two sites in Si₃N₄. Where we compared them, HSE06's gaps of such cells lay from about 1.5 eV under measured ones (SiO₂ and AlN) to about 1 over (Nb₂O₅), so whether a level near an edge is in a real film's gap isn't settled.", "check_against_measurements": "In HSE06, eleven vertical levels in amorphous oxides were 0.9 eV from measured absorption, photoemission and detrapping energies (root mean square), which misses our bar of 0.6, though an absorption also has the attraction that these leave out. The error in a change was 1.2 eV, against 2.1 for predicting none. HSE06's thermodynamic levels in two silicate glasses failed against redox potentials in melts: under 80% of pairs were in order, and changes were worse than predicting none. A melt compensates each charge and these cells don't, and the errors follow the defect's charge, by about 1 eV for each unit.", "definitions": "A level is the Fermi level at which two relaxed charges are equal in energy, whatever barrier lies between them. A vertical level keeps the atoms of its first charge, and has no attraction between electron and hole. Each method's edges are its own highest filled and lowest empty levels of the same cell with nothing added. They can be tail states, and they and the film's own traps can lie on the miscoordinated atoms that a fast quench leaves. U is the level at which a charge gains an electron less that at which it loses one. It is given only at sites where every carrier is on or beside the defect, and the spin on the As changes in both steps with no bond between anions made or broken, so its mean needn't be the difference of the mean levels. A carrier counts as spread if under about half of it lies in a sphere of 15 atoms' volume. So small a cell can't hold a shallow, hydrogen-like state. A state with no unpaired electron is spin-restricted. Each method has its own state of each charge, which is the lowest that it found, except that one with a spread carrier has to be 0.7 eV lower to count, and one with a carrier trapped elsewhere 0.5 eV. Charges that weren't tried can be lower, as the film itself can trap further carriers. A bond is any contact within 0.45 Å of the covalent radii's sum that no third atom bridges at over 80°. Formation energies have the Fermi level at the method's own valence edge, and exchange atoms with black As and tetragonal In. They leave out what the glass itself gained, where undoing the defect shows a gain. If the As held all the change, its formal valence would be the charge plus 3. An atom's spin or share is that in its Voronoi cell.", "charges_tried": ["+2", "+1", "0", "−1"], "site": "4 of 6", "place_angstrom": [3.75, 6.66, 1.92], "bonds_of_the_In_that_was_there_in_r2scan": "O at 2.02, O at 2.09, O at 2.17, O at 2.18, O at 2.21, O at 2.48 Å", "the_host_cells_atoms_by_number_of_bonds_in_r2scan": {"Ga": {"4": 9, "5": 5, "6": 1}, "In": {"5": 5, "6": 10}, "O": {"3": 24, "4": 36}, "Zn": {"4": 11, "5": 4}}, "structure_before_relaxing_made_from_the_r2scan_host": {"lattice_angstrom": [[10.903, -0.011, -0.027], [-0.012, 10.698, -0.102], [-0.027, -0.1, 10.955]], "positions_angstrom": {"Ga1": [5.69, 5.49, 4.15], "Ga2": [9.83, 1.01, 4.79], "Ga3": [9.52, 4.23, 11.1], "Ga4": [4.11, -0.54, 3.29], "Ga5": [3.78, 9.61, 0.17], "Ga6": [2.34, 6.7, 9.95], "Ga7": [9.78, 8.36, 5.24], "Ga8": [8.16, 7.44, -0.08], "Ga9": [10.02, 4.22, 5.88], "Ga10": [1.46, 1.82, 6.13], "Ga11": [1.55, 4.39, 7.52], "Ga12": [-0.01, 6.71, 0.47], "Ga13": [7.14, 2.9, 5.71], "Ga14": [5.01, 8.21, 5.47], "Ga15": [5.27, 1.11, 8.09], "In16": [8.59, 1.51, 8.51], "In17": [2.72, 9.09, 8.07], "In18": [6.26, 4.55, 12.26], "In19": [7.21, 10.22, 10.59], "In20": [1.58, 0.93, 1.96], "In21": [7.14, 10.53, 5.3], "In22": [9.68, 1.56, 0.81], "In23": [7.26, 4.57, 8.95], "In24": [11.16, 9.44, 10.3], "In25": [0.88, 8.36, 2.6], "In26": [9.12, 5.59, 3.28], "In27": [4.13, 5.8, 7.1], "In28": [4.2, 4.17, -1.23], "In29": [3.87, 2.98, 3.33], "O30": [9.85, 7.59, 10.16], "O31": [3.21, 2.49, 10.66], "O32": [10.76, 5.06, 7.33], "O33": [8.02, 0.63, 1.49], "O34": [9.54, 3.87, 1.92], "O35": [7.96, 1.67, 4.49], "O36": [6.08, 3.6, 10.45], "O37": [9.01, 0.54, 6.68], "O38": [3.69, 0.23, 8.37], "O39": [5.23, 7.38, 3.78], "O40": [9.3, 10.7, 9.89], "O41": [10.69, 9.85, 1.39], "O42": [1.63, 2.57, 7.81], "O43": [3.7, 7.79, 6.78], "O44": [4.45, 4.93, 2.85], "O45": [3.91, 9.66, 4.97], "O46": [2.21, 10.51, 0.02], "O47": [7.72, 8.63, 1.25], "O48": [5.56, 3.63, 4.93], "O49": [2.52, 4.99, 6.0], "O50": [9.61, 8.48, 7.1], "O51": [2.04, 9.99, 3.12], "O52": [8.32, 4.37, 5.25], "O53": [5.74, 2.71, 2.07], "O54": [2.07, 6.73, 3.03], "O55": [0.3, 5.04, -0.19], "O56": [-0.04, 4.95, 4.36], "O57": [3.71, 8.11, 9.82], "O58": [3.05, 5.4, 11.16], "O59": [10.59, 1.43, 3.07], "O60": [8.25, 6.23, 7.98], "O61": [0.65, 8.06, 4.85], "O62": [8.11, 5.48, 10.88], "O63": [6.79, 0.59, 8.94], "O64": [1.24, 7.59, 8.7], "O65": [5.65, 6.68, 0.85], "O66": [0.68, 2.01, 0.3], "O67": [3.73, 1.06, 2.41], "O68": [1.96, 3.17, 2.44], "O69": [5.79, 6.15, 5.9], "O70": [6.55, 8.85, 6.33], "O71": [7.79, 3.18, 7.49], "O72": [5.41, 5.67, 8.77], "O73": [10.7, 2.55, 5.58], "O74": [2.7, 5.26, 8.66], "O75": [1.02, 10.36, 8.58], "O76": [4.71, 2.93, 8.02], "O77": [8.9, 2.84, 10.13], "O78": [7.13, 5.43, 2.98], "O79": [0.73, 0.15, 5.84], "O80": [7.06, 8.27, 9.62], "O81": [9.15, 9.87, 4.26], "O82": [2.93, 2.13, 5.09], "O83": [6.08, 10.27, 3.39], "O84": [8.66, 7.05, 4.75], "O85": [10.09, 7.01, 2.05], "O86": [5.94, 1.32, 6.31], "O87": [4.17, 8.82, 1.79], "O88": [1.47, 7.77, 0.44], "O89": [5.23, 10.69, 0.02], "Zn90": [7.69, 8.19, 7.76], "Zn91": [10.29, 6.86, 8.16], "Zn92": [1.55, 6.1, 4.72], "Zn93": [0.2, 3.35, 3.21], "Zn94": [1.78, 3.77, 0.58], "Zn95": [10.51, 10.23, 7.29], "Zn96": [5.43, 7.18, 9.97], "Zn97": [4.33, 2.7, 6.2], "Zn98": [8.96, 9.74, 2.29], "Zn99": [1.98, 9.57, 5.04], "Zn100": [7.74, 6.07, 6.13], "Zn101": [6.83, 1.35, 2.84], "Zn102": [2.18, 1.23, 9.48], "Zn103": [4.72, 1.74, 0.7], "Zn104": [6.16, 8.3, 2.34], "As105": [3.75, 6.66, 1.92]}}, "gap_in_hse06_ev": 2.78, "gap_in_r2scan_ev": 1.63, "levels": [{"charges": "+2/+1", "above_valence_edge_in_hse06_ev": 2.66, "below_conduction_edge_in_hse06_ev": 0.13, "above_valence_edge_in_r2scan_ev": 1.62}, {"charges": "+1/0", "above_valence_edge_in_hse06_ev": 1.6, "below_conduction_edge_in_hse06_ev": 1.19, "above_valence_edge_in_r2scan_ev": 0.83}, {"charges": "0/−1", "above_valence_edge_in_hse06_ev": null, "below_conduction_edge_in_hse06_ev": null, "notes_on_hse06": ["Here there is no value, as a carrier is spread over the cell at charge −1."]}, {"charges": "+2/0", "above_valence_edge_in_hse06_ev": 2.13, "below_conduction_edge_in_hse06_ev": 0.66, "above_valence_edge_in_r2scan_ev": 1.23}], "vertical_levels": [{"from_charge": "+1", "to_charge": "+2", "above_valence_edge_in_hse06_ev": 0.78, "below_conduction_edge_in_hse06_ev": 2.0}, {"from_charge": "+1", "to_charge": "0", "above_valence_edge_in_hse06_ev": 3.1, "below_conduction_edge_in_hse06_ev": -0.32, "notes_on_hse06": ["Here it lies within the conduction band."]}, {"from_charge": "0", "to_charge": "+1", "above_valence_edge_in_hse06_ev": 0.37, "below_conduction_edge_in_hse06_ev": 2.41}], "u_by_charge_in_hse06_ev": {"+1": -1.06}, "states_in_hse06": [{"charge": "+2", "unpaired_electrons": 0, "lowest_of_the_charges_tried_at_fermi_levels": "below 2.13 eV", "formation_energy_in_r2scan_ev": -0.94, "correction_included_in_hse06_ev": 0.43, "bonds_of_the_added_As": "O at 1.75, O at 1.78, O at 1.78, O at 1.80, O at 1.85 Å", "unpaired_electrons_tried_in_either_method": [0], "starts": {"HSE06": 2, "r²SCAN": 10}, "largest_force_ev_per_angstrom": 0.026, "relaxed_positions_of_atoms_that_moved_over_0.15_angstrom": {"Ga4": [4.06, -0.26, 3.6], "Ga5": [3.7, 9.44, 0.25], "In18": [6.39, 4.46, 12.24], "In25": [1.04, 8.27, 2.5], "O39": [5.33, 7.48, 3.93], "O44": [4.41, 5.16, 2.81], "O45": [3.85, 9.76, 5.18], "O51": [2.18, 9.89, 3.12], "O54": [2.4, 6.68, 2.88], "O58": [3.04, 5.6, 11.38], "O61": [0.7, 7.96, 4.7], "O63": [6.68, 0.65, 9.06], "O65": [5.44, 6.46, 0.92], "O67": [3.63, 1.13, 2.5], "O74": [2.72, 5.19, 8.82], "O83": [5.95, 10.33, 3.44], "O85": [10.23, 6.93, 2.04], "O87": [4.01, 8.29, 1.71], "O89": [5.19, 10.5, 0.34], "Zn94": [1.67, 3.64, 0.56], "Zn103": [4.57, 1.61, 0.76], "Zn104": [6.09, 8.47, 2.47], "As105": [3.81, 6.5, 1.8]}}, {"charge": "+1", "unpaired_electrons": 1, "carriers": "on or beside the defect", "formation_energy_in_r2scan_ev": 0.67, "correction_included_in_hse06_ev": 0.11, "bonds_of_the_added_As": "O at 1.76, O at 1.79, O at 1.79, O at 2.05 Å", "atoms_with_most_spin": [{"atom": "As105", "spin": 0.34}, {"atom": "O65", "spin": 0.2, "from_the_added_atom_angstrom": 2.1, "bonds": "Zn at 1.98, As at 2.05, In at 2.19, Zn at 2.20 Å"}, {"atom": "O54", "spin": 0.17, "from_the_added_atom_angstrom": 1.8, "bonds": "As at 1.79, Zn at 2.00, In at 2.18 Å"}], "other_minima": [{"uncorrected_energy_over_this_in_hse06_ev": 0.15, "unpaired_electrons": 1}], "unpaired_electrons_tried_in_either_method": [1], "starts": {"HSE06": 2, "r²SCAN": 11}, "largest_force_ev_per_angstrom": 0.033, "relaxed_positions_of_atoms_that_moved_over_0.15_angstrom": {"O44": [4.32, 5.02, 2.84], "O54": [2.2, 6.58, 2.9], "O58": [3.0, 5.42, 11.39], "O65": [5.46, 6.52, 0.92], "O69": [5.82, 6.0, 5.99], "O74": [2.7, 5.24, 8.82], "Zn104": [6.07, 8.11, 2.32], "As105": [3.65, 6.35, 1.89]}}, {"charge": "0", "unpaired_electrons": 0, "carriers": "on or beside the defect", "lowest_of_the_charges_tried_at_fermi_levels": "above 2.13 eV", "formation_energy_in_r2scan_ev": 1.51, "bonds_of_the_added_As": "O at 1.75, O at 1.80, O at 1.87 Å", "unpaired_electrons_tried_in_either_method": [0, 2], "starts": {"HSE06": 1, "r²SCAN": 27}, "largest_force_ev_per_angstrom": 0.022, "relaxed_positions_of_atoms_that_moved_over_0.15_angstrom": {"Ga3": [9.62, 4.04, 11.09], "Ga4": [4.34, -0.47, 3.29], "Ga8": [7.95, 7.34, -0.07], "Ga12": [-0.18, 6.64, 0.45], "In18": [6.53, 4.51, 12.11], "In22": [9.77, 1.27, 0.66], "O40": [9.29, 10.58, 9.79], "O44": [4.24, 5.03, 2.92], "O49": [2.46, 5.09, 6.1], "O54": [2.04, 6.5, 2.89], "O58": [3.03, 5.37, 11.38], "O62": [8.28, 5.33, 10.77], "O65": [6.14, 6.64, 0.56], "O77": [9.02, 2.65, 10.15], "O83": [6.17, 10.55, 3.48], "O87": [4.41, 9.02, 1.8], "O88": [1.33, 7.71, 0.45], "O89": [5.19, 10.79, -0.16], "Zn101": [6.93, 1.51, 2.83], "Zn104": [6.05, 7.98, 2.13], "As105": [3.53, 6.38, 1.98]}}, {"charge": "−1", "unpaired_electrons": 1, "carriers": "some spread over the cell", "bonds_of_the_added_As": "O at 1.75, O at 1.80, O at 1.86 Å", "atoms_with_most_spin": [{"atom": "In17", "spin": 0.05, "from_the_added_atom_angstrom": 5.6, "bonds": "O at 2.07, O at 2.08, O at 2.16, O at 2.23, O at 2.26 Å"}], "unpaired_electrons_tried_in_either_method": [1], "starts": {"HSE06": 2, "r²SCAN": 16}, "largest_force_ev_per_angstrom": 0.016, "relaxed_positions_of_atoms_that_moved_over_0.15_angstrom": {"Ga3": [9.62, 4.04, 11.1], "Ga4": [4.33, -0.47, 3.29], "Ga8": [7.94, 7.34, -0.07], "Ga12": [-0.18, 6.64, 0.45], "In18": [6.52, 4.51, 12.11], "In22": [9.77, 1.27, 0.67], "O30": [9.7, 7.53, 10.17], "O40": [9.29, 10.57, 9.8], "O44": [4.24, 5.03, 2.92], "O49": [2.45, 5.08, 6.1], "O54": [2.03, 6.49, 2.89], "O58": [3.02, 5.38, 11.39], "O62": [8.27, 5.33, 10.79], "O65": [6.13, 6.65, 0.55], "O74": [2.68, 5.26, 8.81], "O77": [9.01, 2.65, 10.16], "O83": [6.16, 10.55, 3.48], "O87": [4.41, 9.03, 1.79], "O88": [1.34, 7.71, 0.46], "O89": [5.2, 10.79, -0.16], "Zn96": [5.38, 7.23, 9.82], "Zn101": [6.93, 1.51, 2.83], "Zn104": [6.04, 7.98, 2.12], "As105": [3.53, 6.39, 1.98]}}]}